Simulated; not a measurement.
{"molecule": "CrO2HEt", "what": "How ethylhydridodioxochromium ionises, takes up an electron and breaks into ions, in the gas", "formula": "C2H6CrO2", "ligands": {"Et": "ethyl"}, "about": "Each species is calculated as one molecule in vacuum, in its lowest form found. Molecules are chosen to fill series, and some have never been made.", "note": "CrO2HEt has 1 further Cr–H contact at a bonding distance (1.84 Å).", "series": ["The ions of CrO2HX, in the gas", "Ions by the loss of O from CrO2HX, in the gas", "Ions by the loss of H from CrO2HX, in the gas", "Ions by the loss of X from CrO2HX, in the gas"], "method": {"program": "PySCF 2.15.1, with density fitting. Our own code converges most of its orbitals, by direct minimisation, moves the atoms, and does some of its sums in a faster order.", "structures": "Relaxed in ωB97X-D3(BJ) and def2-TZVP (def2-SVP on C and H past 12 atoms), with core potentials beyond Kr, and with diffuse s and p functions for an anion. Differences of its forces gave the harmonic vibrations. Hirshfeld's charges and spins rest on spherical, spin-restricted Hartree–Fock atoms in their ground configurations, with fractional fillings.", "search": "A neutral's shapes, conformers and spins were searched with the learned potential OrbMol-v2, and then with DFT. Each ion was relaxed in its likely spins, first in def2-SVP, from the neutral's structure, from forms that the potential proposed and, with up to 8 atoms, from stretched and bent ones. It's the lowest form that any start reached, even if its bonds changed. Other isomers weren't searched for, and may lie lower.", "energies": "Differences of single points on those structures, with all electrons and scalar relativity (X2C), in x2c-TZVPPall with diffuse s, p and d functions (on H, x2c-TZVPall with a diffuse s). Each electronic state is the lowest found in ωB97X-D3(BJ), and the other methods start from it. Open shells are unrestricted, and so is a singlet where that was found to lower it. The main method is ωB97M-V, whose VV10 term is added after convergence, and B2GP-PLYP is a double hybrid. Each species has the spin that is lowest in ωB97M-V, unless all three other functionals put another lower. PBE0, and r²SCAN more so, tend to spread a hole or an extra electron too widely, which makes such ions too stable. An anion counts only if it holds its electron, in ωB97M-V and at its own structure, since the energy of one that doesn't depends on the basis.", "CCSD(T)": "On BHandHLYP's determinant of the same state, in x2c-QZVPPall with diffuse s to f functions (on H, x2c-TZVPPall with diffuse s and p). The empty orbitals are cut to the natural ones with fillings over about 10⁻⁴, and MP2 adds the rest. The valence is correlated, with the outer core of groups 1 to 12 and the filled d shell of groups 13 and 14. It isn't extrapolated to a complete basis.", "shared_terms": "Every method's value includes the same spin–orbit shift, from two-component X2C with Boettger's screening, in a split-valence basis, with 30% exact and 70% non-collinear Slater exchange, whose spin part is scaled where a transition metal's spin would otherwise change. In tests that scaling itself lowered a state by up to 0.14 eV (2% of an ionisation energy), and which states had it isn't recorded. The shift can also miss much of a degenerate level's lowering, which matters most in small radicals of heavy metals. Adiabatic values and thresholds are for 0 K, with the same unscaled zero-point energies. Vertical ones have none. An affinity is positive where the anion lies below the neutral.", "neutrals_whose_search_was_refined_in_PBE0-D3(BJ)_in_dft": ["CrO2HEt", "CrO2Et", "CrO2H", "C2H5"]}, "checks_against_measurements": ["On 24 measured vertical ionisation energies of transition metals' compounds (d⁰ and d¹⁰ halides and oxides, metallocenes and two carbonyls), ωB97M-V is off by a mean of 0.22 eV (2.3%), which passes the limit of 5% that was set beforehand, as do its trends. It had no case like this one, so this counts as unchecked.", "On 23 measured adiabatic ionisation energies of transition metals' compounds (small oxides, carbonyls, Cp compounds and three monofluorides), ωB97M-V is off by a mean of 0.22 eV (2.9%), which passes the limit of 5% that was set beforehand, as do its trends. It had no case like this one, so this counts as unchecked.", "On 36 measured adiabatic electron affinities of transition metals' compounds (mostly oxides and carbonyls, with only two halides), ωB97M-V is off by a mean of 0.20 eV (9.8%), which passes the limit of 12% that was set beforehand, as do its trends. It had no case like this one, so this counts as unchecked.", "On 14 measured vertical detachment energies (two thirds of them of metal halides' closed-shell anions), ωB97M-V is off by a mean of 0.13 eV (2.7%), but that is too few to judge. It gave no value for 1 more. Its mean signed error is -2.0%, and its largest is 0.22 eV. Its differences between related molecules are 17% off, and 5 of the 5 that are clearly not zero have the right sign. The other methods' mean errors are PBE0-D3(BJ) 11.1% on 14, r²SCAN-D4 15.0% on 14, B2GP-PLYP-D3(BJ) 5.4% on 14, CCSD(T) 1.2% on 14.", "On 16 measured thresholds of dissociative ionisation (of halomethanes, three hydrides and three carbonyls), ωB97M-V is off by a mean of 0.25 eV (2.1%), which passes the limit of 3% that was set beforehand, as do its trends. It had no case like this one, so this counts as unchecked.", "Vertical affinities and the other thresholds have no check of their own."], "check_of_the_search": "120 of these molecules, of up to 25 atoms, were drawn at random and calculated again from other starts, with twice the search. Of 63 main-group ones, 59 kept their ionisation energies and adiabatic affinity within 0.05 eV (about 0.5% of an ionisation energy), and in 1 a value changed by over 0.2 eV or only one search found the ion. Of 57 with a transition metal, 54 kept their ionisation energies and adiabatic affinity within 0.05 eV (about 0.5% of an ionisation energy), and in none a value changed by over 0.2 eV or only one search found the ion.", "check_in_a_second_code": "Psi4 1.11 repeated ωB97M-V's single points for 56 small molecules drawn at random, from its own first guess and with no search for the electronic state. Of 99 adiabatic ionisation energies and affinities, 88 agree within 0.02 eV (about 0.2% of an ionisation energy, or 1% of an affinity), and 9 differ by over 0.1 eV. In 8 of those Psi4's total energies are the higher, as they would be if it stopped in a higher state. The median difference is 0.3 meV. ", "doubts": ["Some of these results are doubtful; see the notes after them."], "ionisation": {"vertical_ionisation_energy": {"eV": {"ωB97M-V": 10.59, "PBE0-D3(BJ)": 10.51, "r²SCAN-D4": 10.38, "B2GP-PLYP-D3(BJ)": 13.1, "CCSD(T)": 10.51}, "agreement": "They agree on its sign, and span 2.72 eV (26% of ωB97M-V's).", "of_which_eV": {"spin–orbit": 0.0}}, "adiabatic_ionisation_energy": {"the_ion_is": "rearranged", "eV": {"ωB97M-V": 6.71, "PBE0-D3(BJ)": 6.76, "r²SCAN-D4": 7.2, "B2GP-PLYP-D3(BJ)": 8.6, "CCSD(T)": 7.35}, "agreement": "They agree on its sign, and span 1.89 eV (28% of ωB97M-V's).", "of_which_eV": {"zero-point": 0.04, "spin–orbit": 0.0}}, "the_ion's_relaxation_from_the_neutral's_structure_in_ωB97M-V_eV": -3.92, "the_orbital_that_is_emptied_in_ωB97M-V": {"percent_on": {"C 2p": 49, "Cr 3d": 25, "O 2p": 15, "H 1s": 7}, "rms_radius_Å": 1.6, "without_that_electron_it_is_a": "doublet"}, "notes": ["CrO2HEt⁺ has 1 stretched or broken Cr–H bond (2.52 Å) and 1 new O–H contact at a bonding distance (0.97 Å).", "A spectrum is unlikely to show the adiabatic value, since that form is so unlike the neutral, and a barrier may lie between them.", "In the search's def2-SVP, the lowest form with the neutral's bonds is a doublet 3.5 eV higher, which may not be a minimum."]}, "attachment": {"vertical_electron_affinity": {"eV": {"ωB97M-V": 0.97, "PBE0-D3(BJ)": 0.88, "r²SCAN-D4": 0.6, "B2GP-PLYP-D3(BJ)": -0.4, "CCSD(T)": 0.43}, "agreement": "They disagree on its sign, and span 1.37 eV (141% of ωB97M-V's).", "of_which_eV": {"spin–orbit": 0.0}}, "adiabatic_electron_affinity": {"the_ion_is": "rearranged", "eV": {"ωB97M-V": 2.85, "PBE0-D3(BJ)": 2.68, "r²SCAN-D4": 2.36, "B2GP-PLYP-D3(BJ)": 1.53, "CCSD(T)": 2.35}, "agreement": "They agree on its sign, and span 1.32 eV (46% of ωB97M-V's).", "of_which_eV": {"zero-point": 0.08, "spin–orbit": 0.0}}, "anion's_vertical_detachment_energy": {"the_ion_is": "rearranged", "eV": {"ωB97M-V": 3.39, "PBE0-D3(BJ)": 3.29, "r²SCAN-D4": 2.9, "B2GP-PLYP-D3(BJ)": 2.22, "CCSD(T)": 2.88}, "agreement": "They agree on its sign, and span 1.17 eV (35% of ωB97M-V's).", "of_which_eV": {"spin–orbit": 0.0}}, "the_ion's_relaxation_from_the_neutral's_structure_in_ωB97M-V_eV": -1.8, "the_extra_electron's_orbital_in_the_relaxed_anion_in_ωB97M-V": {"percent_on": {"Cr 3d": 76, "O 2p": 15, "beyond the free atoms' filled and partly filled shells": 5}, "rms_radius_Å": 1.1, "without_that_electron_it_is_a": "singlet"}, "notes": ["CrO2HEt⁻ has 1 stretched or broken Cr–H bond (3.13 Å).", "A spectrum is unlikely to show the adiabatic value, since that form is so unlike the neutral, and a barrier may lie between them."]}, "breaking": {"a_threshold_is": "The least energy that an electron has to bring, for two parts at rest in their lowest forms. An ion can appear later than that, since no barrier or rate of breaking is calculated, and attachment happens only at the molecule's resonances, which aren't calculated either. A negative threshold means that the step gives out energy. To break a bond into neutrals or an ion pair, an electron usually has to excite the molecule first, which can take several eV more than the energy given. Only the breaks that are listed were calculated, and another, such as one within a ligand or the loss of H2 or HX, may need less.", "breaks": [{"parts": [{"species": "Cr(O)HEt", "name": "ethylhydridooxochromium", "spins": {"Cr(O)HEt": "triplet", "Cr(O)HEt⁺": "quartet", "Cr(O)HEt⁻": "quartet"}, "in_ωB97M-V_eV": {"adiabatic ionisation energy, to Cr(O)HEt⁺ (rearranged)": 6.23, "adiabatic electron affinity": 1.84}, "notes": ["Cr(O)HEt⁺ has 1 stretched or broken Cr–H bond (2.54 Å) and 1 new O–H contact at a bonding distance (0.96 Å).", "In the search's def2-SVP, the lowest form with the neutral's bonds is a quartet 3.2 eV higher, which may not be a minimum."]}, {"species": "O", "name": "oxygen atom", "spins": {"O": "triplet", "O⁺": "quartet", "O⁻": "doublet"}, "in_ωB97M-V_eV": {"adiabatic ionisation energy": 13.79, "adiabatic electron affinity": 1.47}}], "thresholds": [{"bond dissociation energy at 0 K": "CrO2HEt → Cr(O)HEt + O", "eV": {"ωB97M-V": 4.76, "PBE0-D3(BJ)": 4.85, "r²SCAN-D4": 5.79, "B2GP-PLYP-D3(BJ)": 6.74, "CCSD(T)": 5.79}, "agreement": "They agree on its sign, and span 1.98 eV (42% of ωB97M-V's).", "of_which_eV": {"zero-point": -0.2, "spin–orbit": 0.0}}, {"dissociative ionisation": "e⁻ + CrO2HEt → Cr(O)HEt⁺ (rearranged) + O + 2 e⁻", "eV": {"ωB97M-V": 10.99, "PBE0-D3(BJ)": 11.09, "r²SCAN-D4": 12.44, "B2GP-PLYP-D3(BJ)": 13.61, "CCSD(T)": 12.52}, "agreement": "They agree on its sign, and span 2.62 eV (24% of ωB97M-V's).", "of_which_eV": {"zero-point": -0.1, "spin–orbit": 0.0}, "dissociation_energy_of_CrO2HEt⁺_into_these_in_ωB97M-V_eV": 4.28}, {"dissociative ionisation": "e⁻ + CrO2HEt → Cr(O)HEt + O⁺ + 2 e⁻", "eV": {"ωB97M-V": 18.55, "PBE0-D3(BJ)": 18.67, "r²SCAN-D4": 19.48, "B2GP-PLYP-D3(BJ)": 20.39, "CCSD(T)": 19.29}, "agreement": "They agree on its sign, and span 1.84 eV (10% of ωB97M-V's).", "of_which_eV": {"zero-point": -0.2, "spin–orbit": 0.0}, "dissociation_energy_of_CrO2HEt⁺_into_these_in_ωB97M-V_eV": 11.83}, {"dissociative attachment": "e⁻ + CrO2HEt → Cr(O)HEt⁻ + O", "eV": {"ωB97M-V": 2.92, "PBE0-D3(BJ)": 3.12, "r²SCAN-D4": 4.27, "B2GP-PLYP-D3(BJ)": 5.22, "CCSD(T)": 4.21}, "agreement": "They agree on its sign, and span 2.30 eV (79% of ωB97M-V's).", "of_which_eV": {"zero-point": -0.27, "spin–orbit": 0.0}, "dissociation_energy_of_CrO2HEt⁻_into_these_in_ωB97M-V_eV": 5.77}, {"dissociative attachment": "e⁻ + CrO2HEt → Cr(O)HEt + O⁻", "eV": {"ωB97M-V": 3.29, "PBE0-D3(BJ)": 3.48, "r²SCAN-D4": 4.3, "B2GP-PLYP-D3(BJ)": 5.37, "CCSD(T)": 4.4}, "agreement": "They agree on its sign, and span 2.08 eV (63% of ωB97M-V's).", "of_which_eV": {"zero-point": -0.2, "spin–orbit": 0.0}, "dissociation_energy_of_CrO2HEt⁻_into_these_in_ωB97M-V_eV": 6.14}, {"ion pair": "e⁻ + CrO2HEt → Cr(O)HEt⁺ (rearranged) + O⁻ + e⁻", "eV": {"ωB97M-V": 9.52, "PBE0-D3(BJ)": 9.73, "r²SCAN-D4": 10.95, "B2GP-PLYP-D3(BJ)": 12.24, "CCSD(T)": 11.13}, "agreement": "They agree on its sign, and span 2.72 eV (29% of ωB97M-V's).", "of_which_eV": {"zero-point": -0.1, "spin–orbit": 0.0}}]}, {"parts": [{"species": "CrO2Et", "name": "ethyldioxochromium", "spins": {"CrO2Et": "doublet", "CrO2Et⁺": "singlet", "CrO2Et⁻": "triplet"}, "in_ωB97M-V_eV": {"adiabatic ionisation energy": 9.15, "adiabatic electron affinity, to CrO2Et⁻ (rearranged)": 2.5}, "notes": ["CrO2Et has 1 further Cr–H contact at a bonding distance (1.86 Å).", "CrO2Et⁻ has 1 stretched or broken Cr–H bond (3.23 Å).", "In the search's def2-SVP, the lowest form with the neutral's bonds is a singlet 0.9 eV higher, which may not be a minimum."]}, {"species": "H", "name": "hydrogen atom", "spins": {"H": "doublet", "H⁺": "singlet", "H⁻": "singlet"}, "in_ωB97M-V_eV": {"adiabatic ionisation energy": 13.45, "adiabatic electron affinity": 0.76}}], "thresholds": [{"bond dissociation energy at 0 K": "CrO2HEt → CrO2Et + H", "eV": {"ωB97M-V": 2.06, "PBE0-D3(BJ)": 2.02, "r²SCAN-D4": 2.33, "B2GP-PLYP-D3(BJ)": 3.46, "CCSD(T)": 2.43}, "agreement": "They agree on its sign, and span 1.44 eV (70% of ωB97M-V's).", "of_which_eV": {"zero-point": -0.24, "spin–orbit": 0.0}}, {"dissociative ionisation": "e⁻ + CrO2HEt → CrO2Et⁺ + H + 2 e⁻", "eV": {"ωB97M-V": 11.21, "PBE0-D3(BJ)": 11.17, "r²SCAN-D4": 11.23, "B2GP-PLYP-D3(BJ)": 11.2, "CCSD(T)": 11.22}, "agreement": "They agree on its sign, and span 0.06 eV (1% of ωB97M-V's).", "of_which_eV": {"zero-point": -0.24, "spin–orbit": 0.0}, "dissociation_energy_of_CrO2HEt⁺_into_these_in_ωB97M-V_eV": 4.5}, {"dissociative ionisation": "e⁻ + CrO2HEt → CrO2Et + H⁺ + 2 e⁻", "eV": {"ωB97M-V": 15.51, "PBE0-D3(BJ)": 15.66, "r²SCAN-D4": 15.94, "B2GP-PLYP-D3(BJ)": 17.04, "CCSD(T)": 16.04}, "agreement": "They agree on its sign, and span 1.53 eV (10% of ωB97M-V's).", "of_which_eV": {"zero-point": -0.24, "spin–orbit": 0.0}, "dissociation_energy_of_CrO2HEt⁺_into_these_in_ωB97M-V_eV": 8.8}, {"dissociative attachment": "e⁻ + CrO2HEt → CrO2Et⁻ (rearranged) + H", "eV": {"ωB97M-V": -0.44, "PBE0-D3(BJ)": -0.35, "r²SCAN-D4": 0.34, "B2GP-PLYP-D3(BJ)": 1.22, "CCSD(T)": 0.32}, "agreement": "They disagree on its sign, and span 1.66 eV (377% of ωB97M-V's).", "of_which_eV": {"zero-point": -0.29, "spin–orbit": 0.0}, "dissociation_energy_of_CrO2HEt⁻_into_these_in_ωB97M-V_eV": 2.41}, {"dissociative attachment": "e⁻ + CrO2HEt → CrO2Et + H⁻", "eV": {"ωB97M-V": 1.3, "PBE0-D3(BJ)": 1.44, "r²SCAN-D4": 1.65, "B2GP-PLYP-D3(BJ)": 2.95, "CCSD(T)": 1.71}, "agreement": "They agree on its sign, and span 1.65 eV (127% of ωB97M-V's).", "of_which_eV": {"zero-point": -0.24, "spin–orbit": 0.0}, "dissociation_energy_of_CrO2HEt⁻_into_these_in_ωB97M-V_eV": 4.14}, {"ion pair": "e⁻ + CrO2HEt → CrO2Et⁺ + H⁻ + e⁻", "eV": {"ωB97M-V": 10.45, "PBE0-D3(BJ)": 10.58, "r²SCAN-D4": 10.55, "B2GP-PLYP-D3(BJ)": 10.69, "CCSD(T)": 10.49}, "agreement": "They agree on its sign, and span 0.24 eV (2% of ωB97M-V's).", "of_which_eV": {"zero-point": -0.24, "spin–orbit": 0.0}}]}, {"parts": [{"species": "CrO2H", "name": "hydridodioxochromium", "spins": {"CrO2H": "doublet", "CrO2H⁺": "triplet", "CrO2H⁻": "triplet"}, "in_ωB97M-V_eV": {"adiabatic ionisation energy, to CrO2H⁺ (rearranged)": 7.05, "adiabatic electron affinity": 3.19}, "notes": ["CrO2H⁺ has 1 stretched or broken Cr–H bond (2.56 Å) and 1 new O–H contact at a bonding distance (0.97 Å).", "In the search's def2-SVP, the lowest form with the neutral's bonds is a singlet 3.5 eV higher, which may not be a minimum."]}, {"species": "C2H5", "name": "ethyl radical", "spins": {"C2H5": "doublet", "C2H5⁺": "singlet", "C2H5⁻": "singlet"}, "in_ωB97M-V_eV": {"adiabatic ionisation energy": 7.99, "adiabatic electron affinity": -0.24}}], "thresholds": [{"bond dissociation energy at 0 K": "CrO2HEt → CrO2H + C2H5", "eV": {"ωB97M-V": 2.2, "PBE0-D3(BJ)": 2.26, "r²SCAN-D4": 2.47, "B2GP-PLYP-D3(BJ)": 4.87, "CCSD(T)": 2.77}, "agreement": "They agree on its sign, and span 2.67 eV (121% of ωB97M-V's).", "of_which_eV": {"zero-point": -0.2, "spin–orbit": 0.0}}, {"dissociative ionisation": "e⁻ + CrO2HEt → CrO2H⁺ (rearranged) + C2H5 + 2 e⁻", "eV": {"ωB97M-V": 9.25, "PBE0-D3(BJ)": 9.35, "r²SCAN-D4": 10.2, "B2GP-PLYP-D3(BJ)": 11.26, "CCSD(T)": 10.3}, "agreement": "They agree on its sign, and span 2.01 eV (22% of ωB97M-V's).", "of_which_eV": {"zero-point": -0.12, "spin–orbit": 0.0}, "dissociation_energy_of_CrO2HEt⁺_into_these_in_ωB97M-V_eV": 2.54}, {"dissociative ionisation": "e⁻ + CrO2HEt → CrO2H + C2H5⁺ + 2 e⁻", "eV": {"ωB97M-V": 10.2, "PBE0-D3(BJ)": 10.42, "r²SCAN-D4": 10.76, "B2GP-PLYP-D3(BJ)": 12.96, "CCSD(T)": 10.86}, "agreement": "They agree on its sign, and span 2.76 eV (27% of ωB97M-V's).", "of_which_eV": {"zero-point": -0.17, "spin–orbit": 0.0}, "dissociation_energy_of_CrO2HEt⁺_into_these_in_ωB97M-V_eV": 3.48}, {"dissociative attachment": "e⁻ + CrO2HEt → CrO2H⁻ + C2H5", "eV": {"ωB97M-V": -0.99, "PBE0-D3(BJ)": -0.87, "r²SCAN-D4": -0.32, "B2GP-PLYP-D3(BJ)": 0.73, "CCSD(T)": -0.14}, "agreement": "They disagree on its sign, and span 1.72 eV (174% of ωB97M-V's).", "of_which_eV": {"zero-point": -0.26, "spin–orbit": 0.0}, "dissociation_energy_of_CrO2HEt⁻_into_these_in_ωB97M-V_eV": 1.85}, {"dissociative attachment": "e⁻ + CrO2HEt → CrO2H + C2H5⁻", "eV": {"ωB97M-V": 2.44, "PBE0-D3(BJ)": 2.65, "r²SCAN-D4": 2.91, "B2GP-PLYP-D3(BJ)": 5.21, "CCSD(T)": 2.99}, "agreement": "They agree on its sign, and span 2.77 eV (114% of ωB97M-V's).", "of_which_eV": {"zero-point": -0.24, "spin–orbit": 0.0}, "dissociation_energy_of_CrO2HEt⁻_into_these_in_ωB97M-V_eV": 5.29}, {"ion pair": "e⁻ + CrO2HEt → CrO2H⁻ + C2H5⁺ + e⁻", "eV": {"ωB97M-V": 7.0, "PBE0-D3(BJ)": 7.3, "r²SCAN-D4": 7.97, "B2GP-PLYP-D3(BJ)": 8.82, "CCSD(T)": 7.95}, "agreement": "They agree on its sign, and span 1.82 eV (26% of ωB97M-V's).", "of_which_eV": {"zero-point": -0.22, "spin–orbit": 0.0}}]}], "notes": ["In ωB97M-V the lowest dissociative ionisation here is e⁻ + CrO2HEt → CrO2H⁺ (rearranged) + C2H5 + 2 e⁻, at 9.25 eV. Another is lower in B2GP-PLYP-D3(BJ).", "Of the thresholds given, the lowest whose ion keeps its own bonds is e⁻ + CrO2HEt → CrO2H + C2H5⁺ + 2 e⁻, at 10.20 eV.", "In ωB97M-V the lowest dissociative attachment here is e⁻ + CrO2HEt → CrO2H⁻ + C2H5, at -0.99 eV. It's the lowest in the other methods too."]}, "structures": [{"species": "CrO2HEt", "spin": "singlet", "in_ωB97X-D3(BJ)": {"parts": [{"part": "Cr", "count": 1, "Hirshfeld_charge_e": 0.63}, {"part": "O", "count": 2, "distances_Å": {"Cr–O": 1.549}, "Hirshfeld_charge_e": -0.32}, {"part": "H", "count": 1, "distances_Å": {"Cr–H": 1.561}, "Hirshfeld_charge_e": -0.07}, {"part": "Et", "count": 1, "distances_Å": {"Cr–C": 1.983}, "Hirshfeld_charge_e": 0.08}], "angles_degrees": {"C–Cr–H": [129], "C–Cr–O": [106], "H–Cr–O": [100], "O–Cr–O": [116]}, "zero_point_energy_eV": 2.184, "atoms_Å": "Cr 0.000 0.000 0.000; O 0.387 -1.481 0.238; O -0.997 0.258 -1.157; H -0.937 0.237 1.226; C 1.357 1.685 0.748; C 1.676 0.938 -0.494; H 2.064 1.543 1.562; H 0.370 1.301 1.250; H 1.112 2.735 0.600; H 1.577 1.478 -1.428; H 2.534 0.277 -0.459"}}, {"species": "CrO2HEt⁺", "spin": "doublet", "⟨S²⟩_in_ωB97M-V": 0.8, "starts_relaxed": {"by the learned potential": 26, "by DFT": 3}, "in_ωB97X-D3(BJ)": {"parts": [{"part": "Cr", "count": 1, "Hirshfeld_charge_e": 0.86, "Hirshfeld_spin": 1.18}, {"part": "O", "count": 1, "distances_Å": {"Cr–O": 1.508}, "Hirshfeld_charge_e": -0.18, "Hirshfeld_spin": -0.13}, {"part": "O", "count": 1, "distances_Å": {"Cr–O": 1.702}, "Hirshfeld_charge_e": -0.29, "Hirshfeld_spin": 0.01}, {"part": "H", "count": 1, "distances_Å": {"Cr–H": 2.518}, "Hirshfeld_charge_e": 0.24, "Hirshfeld_spin": 0.0}, {"part": "Et", "count": 1, "distances_Å": {"Cr–C": 1.957}, "Hirshfeld_charge_e": 0.37, "Hirshfeld_spin": -0.06}], "angles_degrees": {"C–Cr–H": [120], "C–Cr–O": [106, 110], "H–Cr–O": [14, 114], "O–Cr–O": [128]}, "zero_point_energy_eV": 2.222, "atoms_Å": "Cr 0.000 0.000 0.000; O 0.436 -1.398 -0.361; O -1.380 0.843 -0.531; H -2.167 0.700 -1.073; C 1.568 0.990 1.299; C 1.592 1.122 -0.185; H 2.416 0.448 1.716; H 0.700 0.305 1.681; H 1.344 1.910 1.836; H 1.293 2.081 -0.603; H 2.396 0.626 -0.720"}}, {"species": "CrO2HEt⁻", "spin": "doublet", "⟨S²⟩_in_ωB97M-V": 0.77, "starts_relaxed": {"by the learned potential": 26, "by DFT": 3}, "in_ωB97X-D3(BJ)": {"parts": [{"part": "Cr", "count": 1, "Hirshfeld_charge_e": 0.46, "Hirshfeld_spin": 1.06}, {"part": "O", "count": 2, "distances_Å": {"Cr–O": 1.592}, "Hirshfeld_charge_e": -0.49, "Hirshfeld_spin": -0.04}, {"part": "H", "count": 1, "distances_Å": {"Cr–H": 1.607}, "Hirshfeld_charge_e": -0.18, "Hirshfeld_spin": 0.0}, {"part": "Et", "count": 1, "distances_Å": {"Cr–C": 2.021}, "Hirshfeld_charge_e": -0.3, "Hirshfeld_spin": 0.02}], "angles_degrees": {"C–Cr–H": [96], "C–Cr–O": [108], "H–Cr–O": [108, 109], "O–Cr–O": [125]}, "zero_point_energy_eV": 2.107, "atoms_Å": "Cr 0.000 0.000 0.000; O -1.466 0.528 -0.329; O 0.320 -1.320 0.831; H 0.847 -0.039 -1.366; C 0.502 1.900 2.219; C 1.031 1.524 0.835; H -0.549 2.200 2.164; H 1.061 2.730 2.680; H 0.557 1.046 2.901; H 2.082 1.215 0.887; H 0.969 2.374 0.146"}}], "notes_on_the_results": {"doubts": ["ωB97M-V is 1.60 eV from CCSD(T) for e⁻ + CrO2HEt → Cr(O)HEt⁺ (rearranged) + O⁻ + e⁻ (and over 0.35 eV for the adiabatic electron affinity, the anion's vertical detachment energy, the vertical electron affinity, the adiabatic ionisation energy and 15 more thresholds), so the main value is unsure.", "CCSD(T) is unsure, since its triples move it by 2.43 eV for e⁻ + CrO2HEt → Cr(O)HEt⁺ (rearranged) + O + 2 e⁻ (and over 0.6 eV for the vertical electron affinity, the anion's vertical detachment energy, the adiabatic ionisation energy and 11 more thresholds).", "The double hybrid lies 2.50 eV outside the other functionals' range for the vertical ionisation energy (and over 0.6 eV for the anion's vertical detachment energy, the adiabatic electron affinity, the vertical electron affinity, the adiabatic ionisation energy and 16 thresholds). Either side may be wrong, as where one determinant describes a species badly.", "In the reference determinant of CCSD(T), CrO2HEt⁺ is a mixture of spins (⟨S²⟩ is 1.04, against 0.75 for a pure doublet), which makes CCSD(T) and B2GP-PLYP-D3(BJ) less sure.", "In the reference determinant of B2GP-PLYP-D3(BJ), CrO2HEt⁻ is a mixture of spins (⟨S²⟩ is 0.93, against 0.75 for a pure doublet), which makes B2GP-PLYP-D3(BJ) less sure.", "In the reference determinant of B2GP-PLYP-D3(BJ), Cr(O)HEt is a mixture of spins (⟨S²⟩ is 2.27, against 2.00 for a pure triplet), which makes B2GP-PLYP-D3(BJ) less sure.", "In the reference determinant of B2GP-PLYP-D3(BJ), Cr(O)HEt⁺ is a mixture of spins (⟨S²⟩ is 4.16, against 3.75 for a pure quartet), which makes B2GP-PLYP-D3(BJ) less sure.", "In the reference determinant of B2GP-PLYP-D3(BJ), CrO2Et is a mixture of spins (⟨S²⟩ is 1.15, against 0.75 for a pure doublet), which makes B2GP-PLYP-D3(BJ) less sure.", "In the reference determinant of B2GP-PLYP-D3(BJ), CrO2H is a mixture of spins (⟨S²⟩ is 1.63, against 0.75 for a pure doublet), which makes B2GP-PLYP-D3(BJ) less sure.", "In the reference determinant of CCSD(T), CrO2H⁺ is a mixture of spins (⟨S²⟩ is 2.19, against 2.00 for a pure triplet), which makes CCSD(T) and B2GP-PLYP-D3(BJ) less sure.", "In the reference determinant of B2GP-PLYP-D3(BJ), CrO2HEt⁺ at the neutral's structure is a mixture of spins (⟨S²⟩ is 1.81, against 0.75 for a pure doublet), which makes B2GP-PLYP-D3(BJ) less sure."]}, "run_times": ["ωB97X-D3(BJ) relaxations of a neutral species, with its vibrations, and its single points in four functionals and with spin–orbit coupling, and its ions at that structure, its Hartree–Fock orbitals and its dipole in small fields, in PySCF, 7 runs (1 to 11 atoms): 6 to 1,475 s each on 4 vCPUs (AMD EPYC).", "CCSD(T) in a quadruple-zeta basis, in PySCF, 18 runs (10 to 11 atoms): 313 to 2,040 s each on 16 vCPUs (AMD EPYC, Intel Xeon).", "search over the ions' shapes, conformers and spins, with the learned potential OrbMol-v2, 5 runs (4 to 11 atoms): 28 to 82 s each on 4 vCPUs (AMD EPYC).", "ωB97X-D3(BJ) relaxations of a cation, with its vibrations, and its single points in four functionals and with spin–orbit coupling, in PySCF, 7 runs (1 to 11 atoms): 4 to 1,085 s each on 4 vCPUs (AMD EPYC).", "ωB97X-D3(BJ) relaxations of an anion, with its vibrations, and its single points in four functionals and with spin–orbit coupling, in PySCF, 7 runs (1 to 11 atoms): 4 to 1,644 s each on 4 vCPUs (AMD EPYC, Intel Xeon).", "search over shapes, conformers and spins, with the learned potential OrbMol-v2 (10 atoms): 46 s on 4 vCPUs (AMD EPYC).", "CCSD(T) in a quadruple-zeta basis, in PySCF, 9 runs (1 to 7 atoms): 4 to 39 s each on 4 vCPUs (AMD EPYC).", "CCSD(T) in a quadruple-zeta basis, in PySCF, 6 runs (4 atoms): 50 to 223 s each on 8 vCPUs (AMD EPYC, Intel Xeon)."]}